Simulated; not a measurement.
{"formula": "LiUO2(PO4)", "space_group": "P-1", "property": "spin–orbit splittings at the band edges", "method": {"name": "r²SCAN with spin–orbit coupling", "program": "dft", "known_error": "In our tests on 11 semiconductors with no atom heavier than tellurium, r²SCAN's split-off energies were typically 5% under the measured ones (in Carrier and Wei, arXiv:cond-mat/0403409), while its gaps are usually too narrow, and its spin splittings have had only one test against measurement (Sakano et al., arXiv:1205.3005)."}, "notes": ["The bands, and so the gap, were made self-consistent with spin–orbit coupling, with no atom moved.", "The crystal has an inversion, which with time reversal keeps every level twofold, so no band's spins are split.", "Coordinates of k are in the reciprocal axes of the conventional cell.", "The remaining notes are on the crystal's structure and ground state.", "A crystal with this formula and space group has been made, but this one began from another, predicted structure, and needn't have the same arrangement of atoms.", "Where empty 5f levels set the gap, that in r²SCAN can be far narrower than a hybrid functional's, and we haven't tested it against measurement.", "With spin–orbit coupling a gap in r²SCAN is usually too narrow, so it needn't be nearer the real one than the gap without."], "values": {"r²SCAN_gap_without_the_coupling_eV": 2.38, "r²SCAN_gap_with_the_coupling_eV": 2.18, "valence_top_at": "zone-boundary point k = (0.5, 0.5, 0)", "conduction_bottom_at": "zone-boundary point k = (0, 0.5, 0.5)", "valence_spin_splitting_meV": 0, "valence_spin_splitting_coefficient_α_eV_Å": 0, "conduction_spin_splitting_meV": 0, "conduction_spin_splitting_coefficient_α_eV_Å": 0}, "structure": {"cell": {"a": 5.331, "b": 5.445, "c": 9.39, "alpha": 78.51, "beta": 86.09, "gamma": 83.22}, "sites": [["Li", "2i", 0.002, 0.6242, 0.7443], ["U", "1a", 0, 0, 0], ["U", "1h", 0.5, 0.5, 0.5], ["P", "2i", 0.4852, 0.1133, 0.2371], ["O", "2i", -0.0118, 0.2955, 0.8733], ["O", "2i", 0.1885, 0.6206, 0.5576], ["O", "2i", 0.2581, 0.8087, 0.8319], ["O", "2i", 0.3016, 0.1255, 0.1153], ["O", "2i", 0.3578, 0.3003, 0.3307], ["O", "2i", 0.4766, 0.1528, 0.6725]], "relaxed_in": "r²SCAN", "starting_structure": "a guess, made by putting other elements into another crystal's structure, and relaxing or resizing it with learned potentials"}, "ground_state": {"method": "r²SCAN", "program": "dft", "energy_above_hull_meV_per_atom": 0, "magnetic_order": "none"}, "notes_on_the_results": {"notes": ["Without the coupling, neither edge is a threefold level that lies clear of the other bands, so no split-off energy is given."]}, "run_times": {"this_property": ["r²SCAN+SOC single point with band energies (18 atoms, 40 k-points, with a search for the band edges over many further k-points): 21 s on 16 vCPUs (Intel Xeon)."]}}